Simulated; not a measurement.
{"formula": "Sr2Pd3AuAs4", "space_group": "P-4m2", "property": "plasma frequency and Fermi velocity", "method": {"name": "r²SCAN", "program": "The DFT code and BoltzTraP2 26.3.1", "known_error": "In our tests on 28 metals, its plasma frequencies missed the measured ones by 13% in the median and were mostly too high, most of all in the magnets Fe and FeSn, at 1.7 and 2.6 times the measured."}, "notes": ["BoltzTraP2 interpolated the bands from 252 irreducible k-points. The sums over the Fermi surface are at 300 K, without spin–orbit coupling. The plasma frequency is Drude's, unscreened. All electrons are taken to have one mean free path λ, which isn't calculated. Correlations that make electrons heavier are left out."], "structure": {"cell": {"a": 4.478, "c": 10.186}, "sites": [["Sr", "2g", 0, 0.5, 0.2521], ["Pd", "1a", 0, 0, 0], ["Pd", "2g", 0, 0.5, 0.6164], ["Au", "1b", 0.5, 0.5, 0], ["As", "1c", 0.5, 0.5, 0.5], ["As", "1d", 0, 0, 0.5], ["As", "2g", 0, 0.5, 0.8609]], "relaxed_in": "r²SCAN", "starting_structure": "a calculated one from the Alexandria database"}, "values": {"plasma_frequency_eV": 3.9, "rms_fermi_velocity_1e5_m_per_s": 5.97, "resistivity_times_mean_free_path_1e-16_ohm_m2": 20.5, "lowest_plasma_frequency_eV": 2.77, "highest_plasma_frequency_eV": 4.35, "resistivity_times_mean_free_path_along_best_axis_1e-16_ohm_m2": 16.7, "resistivity_times_mean_free_path_along_worst_axis_1e-16_ohm_m2": 38.1}, "ground_state": {"method": "r²SCAN", "program": "dft", "energy_above_hull_meV_per_atom": 45, "magnetic_order": "none"}, "notes_on_the_results": {"notes": ["The plasma frequency is 4.35 eV in the ab plane and 2.77 along c, with a root mean square of 3.90. On their own k-mesh, these sums have 0.33 states per eV and atom at the Fermi level.", "The resistivity times λ is 16.7 × 10⁻¹⁶ Ω m² in the ab plane and 38.1 along c, with a harmonic mean of 20.5."]}, "run_times": {"this_property": ["r²SCAN single point with band energies (10 atoms, 256 k-points, bands at 50 k-points): 33 s on 4 vCPUs (AMD EPYC).", "r²SCAN single point with band energies, 4 runs (10 atoms, 256 k-points): from 18 s (bands at 115 k-points) to 35 s (bands at 320 k-points) on 16 vCPUs (AMD EPYC), summing to 2.0 min.", "BoltzTraP2, band interpolation and Boltzmann transport, 3 runs (10 atoms, 5 bands): from 5 s (115 irreducible k-points) to 6 s (252 irreducible k-points) on 4 vCPUs (AMD EPYC), summing to 17 s.", "Together these used 35 vCPU-minutes."]}}